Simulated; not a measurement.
{"title": "Selective deposition: HfCl₄ [hafnium tetrachloride] on a layer of the inhibitor Hacac [acetylacetone (enol)] on hydroxylated monoclinic ZrO₂(-111), with 4.5 bridging OH per nm²", "layer": {"each_molecule_binds_by": "Hacac + OH* → C₅H₇O₂* + H₂O", "molecules_in_the_full_cell": 4, "molecules_per_nm2": 3.0, "note": "The layer is taken as given here, whether or not it would form and last at a process's temperature."}, "notation": "A star marks what is bound to the surface, and an inhibitor's group is written as its formula in square brackets.", "series": [{"series": "Selective deposition: HfCl₄ [hafnium tetrachloride] on a layer of Hacac [acetylacetone (enol)] on each surface", "what_changes": "the surface"}, {"series": "Selective deposition: each precursor on a layer of Hacac [acetylacetone (enol)] on hydroxylated monoclinic ZrO₂(-111), with 4.5 bridging OH per nm²", "what_changes": "the precursor"}, {"series": "Selective deposition: HfCl₄ [hafnium tetrachloride] on a layer of each inhibitor on hydroxylated monoclinic ZrO₂(-111), with 4.5 bridging OH per nm²", "what_changes": "the inhibitor"}], "method": {"slab": "The slab was cut from the bulk crystal, with 3 trilayers, of which the lowest is held. Water was split on it, at places that were sought with the learned potential PET-MAD and ranked in r²SCAN+rVV10. Its back has the same ending, which is held too. Learned potentials proposed the layer's packing. For this record DFT relaxed all but the 45 held atoms of the slab's 174 (Zr₃₆C₂₀H₃₆O₈₂), in a periodic cell of 11.97 by 12.18 Å at 114° (1.33 nm²) that is 32.5 Å high. Those atoms and that height are the full layer's.", "dft": "Plane-wave PAW DFT, with a cutoff of 540 eV (around which the plane waves fade out), the Γ point alone, Gaussian smearing of 0.01 eV and a dipole correction. Each gas is one molecule in a box, at the same cutoff. Structures were converged on r²SCAN+rVV10's own forces, to 0.05 eV/Å, or at worst 0.1, unless a doubt says otherwise, by our optimiser, in which a learned potential only chooses the next point. Each energy is then a single point with a search for lower electronic states, magnetic ones included. The values in HSE06-D3(BJ), optB88-vdW, rev-vdW-DF2 and ωB97M-V are such single points on r²SCAN+rVV10's structures, and not those methods' own minima or saddles.", "search": "The structures were proposed by the potential PET-MAD (PET-MAD-S 1.6, learned from r²SCAN without spin), with D3(BJ) added. For binding, the whole precursor was dropped on the layer from up to 32 starts, and the lowest were briefly annealed with the layer. A reaction's own start counts as bound too, unless the potential's way in to it has a hump that would hinder it. A lower start behind such a hump is noted, or listed as a reaction if it binds by over 1.8 eV. Each search's energies count from the lowest, in DFT, of a few forms of the layer alone, among them any lower one that it had itself made. These reactions were searched, unless a note says otherwise: the sort that is fastest on the clean face and up to two others, at the roomiest places that the layer leaves, and the likeliest of a few sorts of attack on the inhibitor. For each, the precursor was lowered into the layer from up to 32 starts, held with its bonds half made, and annealed. The lowest structures were climbed to saddles, or scanned along those bonds. Where the top was low, the precursor was also drawn back out by stages, to look for a higher point on its way in. DFT then converged the best path's top and its products, but didn't follow the path between them. A saddle has a negative curvature in DFT along the reacting bonds, and may have soft unstable motions besides. Where none was reached, the top is a structure that springs held, without the springs' energy, which can lie above or below the true saddle. Where the way in has a top too, the values are for the one whose free energy at 500 K is estimated to be higher, and each rate takes whichever is higher by its own method and temperature. A second learned potential also annealed some of the best structures, and its structure is used where DFT found that clearly lower. A lower pose or path, or another reaction altogether, may exist.", "states": "All of these are r²SCAN+rVV10's, unless a key names another method. An atom's number is its place in the cell, and a bonded neighbour is any atom within about 1.3 times the sum of the covalent radii, which at a saddle can be a mere contact. Energies count from the surface before the step, with any arriving gas far away. A slab's gap and edges are those of the whole thin slab at its k-points, surface states and underside included, so they aren't the material's own. The dipole is the whole cell's, and is positive where its positive end is on top. The room above a site is the mean distance to the inhibitors' nearest heavy atom from points 1.5, 3 and 4.5 Å above it, each counted up to 6 Å. Positions are those of the precursor and the atoms that hold it, with the vacuum along +z.", "rates": "Rates are by transition-state theory, from each named method's energies on r²SCAN+rVV10's structures, with a value for each temperature. The spread is the range of the methods' logarithms. rev-vdW-DF2 and optB88-vdW are close kin, so their agreement shows little. Gases are ideal, with their translation, rigid rotation, symmetry number and spin. Vibrations from the clean face are r²SCAN+rVV10's harmonic ones for the same sort of state without the inhibitor, so they leave out any entropy that crowding takes. Estimated vibrations come from a rule of ours, which turns a gas's rigid motions into soft vibrations and is fitted to calculated ones, so their prefactors are only typical ones. On 919 calculated states, most of them outside that fit, it misses the free energy's thermal part by 12% on average (about 13-fold in a rate at 280 °C), and by far more with bulky ligands, so it's shifted to match a like calculated state where there is one. Every site is taken to cover 0.2 nm², to match the calculated one, to ignore its neighbours and to trap each molecule that strikes it while it's empty. Desorption follows from that by detailed balance. “At once” marks a constant over kT/h, about 10¹³ s⁻¹, where this theory fails and no spread is given. A reaction's rate is how fast an unreacted site is converted for good, if that were its only reaction. A product can fall back until its by-product leaves, or until a further step uses it up, which is assumed to take a second. Only the time that a site spends unreacted is counted, so a rate can exceed that step's. The rate includes the wait for a molecule, so it can't exceed the collisions, and methods that all reach that limit may still differ on the barrier. Tunnelling, other conformers and a weakly bound molecule's free gliding are left out, so the spread isn't the whole error. These are single steps on an ideal face, and not rates of growth."}, "known_errors": ["This method's transition states missed our check against measurements: r²SCAN+rVV10 put 18 of 19, mostly of small molecules on silicon and metals, lower against the gas than experiments do, and was off by 0.38 eV on average (76% of their mean size, or 3.7 decades in a rate at 250 °C), and rev-vdW-DF2 by 0.30 eV (59%). A second check judged r²SCAN+rVV10's mean errors by pass marks that we fixed beforehand. Its measurements are mostly of small molecules, and its desorptions mostly of weakly bound ones, near 200 K. The 55 free-energy barriers to desorption from metals were 22% off, mostly too high, which passes, but is no better than guessing one value for all (rev-vdW-DF2 was 30% off, mostly too low, and misses). Without Au and Ag r²SCAN+rVV10's error is 32%, which would miss. The 31 on bare oxides and graphite were 18% off, which passes (rev-vdW-DF2 was 29% off, and misses). The 20 prefactors of desorption were 1.5 decades off, mostly too high, which only just passes, but is no better than guessing one value for all. The 16 free-energy barriers to a first reaction on metals were 26% off, mostly too low, which misses (rev-vdW-DF2 was 26% off, mostly too low, and misses). The 14 free-energy barriers to a layer's decomposition on metals were 51% off, mostly too high, which misses, and is no better than guessing one value for all (rev-vdW-DF2 was 50% off, and misses). The worst was four times too high, in a perfect layer that left its fragments no free site, and 3 more layers gave no value. The 10 chances that a precursor reacts at a collision were 4.2 decades off, too high in 8, which misses, and is no better than guessing one value for all (rev-vdW-DF2 was 4.0 decades off, too high in 8, and misses). About half of those references are our estimates from the dose that saturates a face, whereas the calculation is for its best site. The 12 chances that H₂ or CH₄ reacts at a collision with a metal were 1.6 decades off, too high in 12, which passes (rev-vdW-DF2 was 1.0 decades off, too high in 10, and passes). The 43 full layers' densities were 27% off, which misses. On metals the outcome was right for 42 of 43 molecules that react on heating, and 18 of 27 that leave whole, which misses. Another 5 of its slowest cases hadn't ended. No rate was checked for a precursor of Mo, Ru or Hf, on a native oxide, or for any precursor on a layer.", "The layer is one packing in a small periodic cell, on an ideal slab, and a missing molecule repeats in every cell. A real layer has a range of gaps, and boundaries and dirt, and can spread aside to make room. A co-reactant can also change it, as by hydrolysing a silane's remaining ligands. So these numbers don't say whether a real film grows. No barrier in a layer has been checked against a measurement.", "Forty cases on layers were searched again, from another seed and with twice the effort. In r²SCAN+rVV10, 76 bound states moved by 0.06 eV on average (5% of the binding), and three were lower by 0.2 to 0.9 eV. 126 reactions' tops moved by 0.15 eV (13% of their mean distance from the gas's level): 12 were lower by 0.2 to 1.3 eV, and 14 higher by 0.2 to 1.0. So the fastest rate at 250 °C moved over a hundredfold on 17 of 75 faces. Both searches share their potentials and their rules for sites, and can miss the same path.", "Outside the rates, energies are electronic ones, extrapolated to no smearing, with no zero-point, thermal or entropy terms and no spin–orbit coupling. They hold for this slab and coverage, and the slab's size wasn't varied for this case.", "These are calculated steps on ideal slabs, and no forecast of whether or where a film grows, even where the methods agree. A rule that we built on such steps called 22 of 50 published cases of selective deposition rightly (44%), where always saying “no selectivity” gets 25."], "on_the_full_layer": {"the_layer_alone": {"room_above_the_roomiest_site_Å": 2.6, "gap_eV": {"r²SCAN+rVV10": 3.21, "HSE06-D3(BJ)": 4.07}, "band_edges_from_the_vacuum_eV": {"r²SCAN+rVV10": {"highest_filled": -4.96, "lowest_empty": -1.75}, "HSE06-D3(BJ)": {"highest_filled": -5.41, "lowest_empty": -1.35}}, "dipole_e_Å": 0.9}, "binding": {"value": {"quantity": "adsorption energy of the whole precursor, which is negative where it binds", "eV": {"r²SCAN+rVV10": -0.37, "HSE06-D3(BJ)": -0.49, "optB88-vdW": -0.5, "rev-vdW-DF2": -0.32, "ωB97M-V": -0.42}, "agreement": "The slab's 5 methods with dispersion agree on the sign, and span 0.18 eV, or 49% of r²SCAN+rVV10's value."}, "held_by": "no bond or hydrogen bond, going by distances", "shortest_distances_Å": {"its Cl to an inhibitor's H": 2.98}, "height_of_its_Hf_above_the_undisturbed_layer's_highest_heavy_atom_Å": 2.3, "bader_charge_of_the_bound_molecule_e": 0.0}, "reactions": [{"sort": "exchange of its Cl with the face's O–H", "equation": "O–H* + HfCl₄ → O–HfCl₃* + HCl"}, {"sort": "an attack at the O that anchors the inhibitor, with a ligand going to the face's Zr", "equation": "[C₅H₇O₂]* + HfCl₄ → Cl* + [C₅H₇O₂]HfCl₃*", "outcome": "Its products didn't keep their bonds as DFT relaxed them."}], "not_searched": ["The clean face's reaction HfCl₄ → HfCl₃* + Cl* wasn't searched here."], "rates": {"celsius": [150, 250, 350], "gas_pressure_Pa": 10, "log10_collisions_with_a_site_per_second": [4.2, 4.1, 4.1], "the_whole_molecule": {"vibrations": "estimated", "entropy_of_adsorption_J_per_mol_K_at_250_C_and_1_bar": -164, "desorption": {"log10_rate_constant_per_second": {"r²SCAN+rVV10": ["at once", "at once", "at once"], "rev-vdW-DF2": ["at once", "at once", "at once"], "optB88-vdW": [11.9, 12.8, "at once"], "HSE06-D3(BJ)": [12.0, 12.8, "at once"], "ωB97M-V": [12.8, "at once", "at once"]}}, "log10_share_of_sites_taken_if_it_did_not_react": {"r²SCAN+rVV10": [-9.2, -9.9, -10.3], "rev-vdW-DF2": [-9.8, -10.4, -10.7], "optB88-vdW": [-7.7, -8.7, -9.3], "HSE06-D3(BJ)": [-7.8, -8.7, -9.3], "ωB97M-V": [-8.6, -9.4, -9.9], "spread": [2.1, 1.7, 1.4]}}, "reactions": [{"equation": "O–H* + HfCl₄ → O–HfCl₃* + HCl"}]}}, "on_the_layer_with_one_molecule_missing": {"the_layer_alone": {"room_above_the_roomiest_site_Å": 3.3, "gap_eV": {"r²SCAN+rVV10": 3.55, "HSE06-D3(BJ)": 4.41}, "band_edges_from_the_vacuum_eV": {"r²SCAN+rVV10": {"highest_filled": -5.15, "lowest_empty": -1.6}, "HSE06-D3(BJ)": {"highest_filled": -5.63, "lowest_empty": -1.21}}, "dipole_e_Å": 0.88}, "binding": {"value": {"quantity": "adsorption energy of the whole precursor, which is negative where it binds", "eV": {"r²SCAN+rVV10": -2.04, "HSE06-D3(BJ)": -2.32, "optB88-vdW": -1.99, "rev-vdW-DF2": -1.65, "ωB97M-V": -2.29}, "agreement": "The slab's 5 methods with dispersion agree on the sign, and span 0.67 eV, or 33% of r²SCAN+rVV10's value."}, "held_by": "bonding of its Hf to the face's O, bonding of its Hf to an inhibitor's O, bonding of its Cl to the face's Zr and hydrogen bonding of its Cl to the face's H", "shortest_distances_Å": {"its Cl to the face's Zr": 2.82, "its Hf to an inhibitor's O": 2.23, "its Hf to the face's O": 2.22}, "height_of_its_Hf_above_the_undisturbed_layer's_highest_heavy_atom_Å": -1.3, "bader_charge_of_the_bound_molecule_e": -0.11, "notes_on_the_results": {"doubts": ["The search met a form of the layer that lies 0.16 eV below the one that it was given, and its energies count from that."]}}, "reactions": [{"sort": "exchange of its Cl with the face's O–H", "equation": "O–H* + HfCl₄ → O–HfCl₃* + HCl"}, {"sort": "an attack at the O that anchors the inhibitor, with a ligand going to the face's Zr", "equation": "[C₅H₇O₂]* + HfCl₄ → Cl* + [C₅H₇O₂]HfCl₃*", "outcome": "Its products didn't keep their bonds as DFT relaxed them."}], "not_searched": ["The clean face's reaction HfCl₄ → HfCl₃* + Cl* wasn't searched here."], "rates": {"celsius": [150, 250, 350], "gas_pressure_Pa": 10, "log10_collisions_with_a_site_per_second": [4.2, 4.1, 4.1], "the_whole_molecule": {"vibrations": "estimated", "entropy_of_adsorption_J_per_mol_K_at_250_C_and_1_bar": -215, "desorption": {"log10_prefactor_per_second_at_250_C": 19.1, "arrhenius_activation_energy_eV_at_250_C": {"r²SCAN+rVV10": 2.01, "rev-vdW-DF2": 1.62, "optB88-vdW": 1.97, "HSE06-D3(BJ)": 2.29, "ωB97M-V": 2.26}, "log10_rate_constant_per_second": {"r²SCAN+rVV10": [-4.9, -0.3, 2.8], "rev-vdW-DF2": [-0.2, 3.5, 6.0], "optB88-vdW": [-4.3, 0.2, 3.2], "HSE06-D3(BJ)": [-8.2, -2.9, 0.6], "ωB97M-V": [-7.8, -2.7, 0.8], "spread": [8.0, 6.4, 5.4]}}, "log10_share_of_sites_taken_if_it_did_not_react": {"r²SCAN+rVV10": [0.0, 0.0, 0.0], "rev-vdW-DF2": [0.0, -0.1, -1.9], "optB88-vdW": [0.0, 0.0, -0.1], "HSE06-D3(BJ)": [0.0, 0.0, 0.0], "ωB97M-V": [0.0, 0.0, 0.0], "spread": [0.0, 0.1, 1.9]}}, "reactions": [{"equation": "O–H* + HfCl₄ → O–HfCl₃* + HCl"}]}}, "notes_on_the_results": {"doubts": ["Every OH bridges two Zr, whereas half of those on the like face of HfO₂ are terminal, so the two differ in their sites as well as their cation."]}, "run_times": ["annealing of the layer with the learned potential PET-MAD and D3(BJ), 2 runs (162 to 174 atoms): 802 to 817 s each on 16 vCPUs (AMD EPYC).", "search for the precursor's poses on the layer with the learned potential PET-MAD and D3(BJ), 2 runs (167 to 179 atoms): 687 to 830 s each on 16 vCPUs (AMD EPYC).", "search for the precursor's reaction in the layer with the learned potential PET-MAD and D3(BJ), 4 runs (167 to 179 atoms): 1,894 to 3,549 s each on 16 vCPUs (AMD EPYC).", "r²SCAN+rVV10 relaxation of a molecule in the DFT code, with the learned potential PET-MAD choosing the steps, 2 runs (2 to 5 atoms): 15 to 19 s each on 8 vCPUs (AMD EPYC).", "r²SCAN+rVV10 single point of a molecule in the DFT code, with a search for lower electronic states, 2 runs (2 to 5 atoms): 16 to 35 s each on 8 vCPUs (AMD EPYC).", "r²SCAN+rVV10 relaxation, with the learned potential PET-MAD choosing the steps, 12 runs (162 to 179 atoms): 33 to 539 s each on 16 vCPUs (AMD EPYC, Intel Xeon).", "anneals by molecular dynamics, and relaxations with a learned potential, and not DFT, 4 runs (167 to 179 atoms): 83 to 207 s each on one shared H100.", "r²SCAN+rVV10 single point, with a search for lower electronic states, 9 runs (162 to 179 atoms): 178 to 1,409 s each on 16 vCPUs (AMD EPYC, Intel Xeon).", "r²SCAN+rVV10 search for a saddle in the DFT code, with the learned potential PET-MAD choosing the steps, 2 runs (167 to 179 atoms): 584 to 968 s each on 16 vCPUs (AMD EPYC, Intel Xeon).", "rev-vdW-DF2 single point, with a search for lower electronic states, 2 runs (162 to 174 atoms): 57 to 89 s each on 16 vCPUs (AMD EPYC).", "optB88-vdW single point, with a search for lower electronic states, 2 runs (162 to 174 atoms): 81 to 101 s each on 16 vCPUs (AMD EPYC).", "HSE06-D3(BJ) single point, with a search for lower electronic states, 2 runs (162 to 174 atoms): 21 s each on one H200.", "ωB97M-V single point, with a search for lower electronic states (174 atoms): 66 s on one H100.", "rev-vdW-DF2 single point of a molecule in the DFT code, with a search for lower electronic states, 2 runs (2 to 5 atoms): 15 to 25 s each on 8 vCPUs (AMD EPYC).", "optB88-vdW single point of a molecule in the DFT code, with a search for lower electronic states, 2 runs (2 to 5 atoms): 11 to 25 s each on 8 vCPUs (AMD EPYC).", "HSE06-D3(BJ) single point of a molecule in the DFT code, with a search for lower electronic states, 2 runs (2 to 5 atoms): 14 to 31 s each on 8 vCPUs (AMD EPYC).", "ωB97M-V single point of a molecule in the DFT code, with a search for lower electronic states, 2 runs (2 to 5 atoms): 35 to 54 s each on 8 vCPUs (AMD EPYC).", "rev-vdW-DF2 single points on 3 structures in the DFT code, with a search for lower electronic states (179 atoms): 262 s on 16 vCPUs (AMD EPYC).", "optB88-vdW single points on 3 structures in the DFT code, with a search for lower electronic states (179 atoms): 235 s on 16 vCPUs (AMD EPYC).", "HSE06-D3(BJ) single points on 3 structures in the DFT code, with a search for lower electronic states (179 atoms): 1,506 s on 16 vCPUs (AMD EPYC).", "ωB97M-V single points on 3 structures in the DFT code, with a search for lower electronic states (179 atoms): 5,411 s on 16 vCPUs (AMD EPYC).", "r²SCAN+rVV10 held relaxation, with the learned potential PET-MAD choosing the steps (167 atoms): 146 s on 16 vCPUs (AMD EPYC).", "ωB97M-V single point, with a search for lower electronic states (162 atoms): 42 s on one H200.", "rev-vdW-DF2 single points on 4 structures in the DFT code, with a search for lower electronic states (167 atoms): 621 s on 16 vCPUs (Intel Xeon).", "optB88-vdW single points on 4 structures in the DFT code, with a search for lower electronic states (167 atoms): 211 s on 16 vCPUs (AMD EPYC).", "HSE06-D3(BJ) single points on 4 structures in the DFT code, with a search for lower electronic states (167 atoms): 83 s on one H100.", "ωB97M-V single points on 4 structures in the DFT code, with a search for lower electronic states (167 atoms): 216 s on one H100.", "r²SCAN+rVV10 force constants by finite differences in the DFT code, 2 runs (162 to 167 atoms): 319 to 633 s each on 16 vCPUs (AMD EPYC).", "r²SCAN+rVV10 force constants by finite differences in the DFT code (5 atoms): 127 s on 8 vCPUs (AMD EPYC)."]}